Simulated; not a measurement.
{"formula": "BaPtAuSb2", "space_group": "P2_1/m", "property": "electric field gradients and quadrupole couplings", "method": {"name": "r²SCAN+rVV10", "program": "dft", "known_error": "These runs use's own PAW data, which differ from the ground state's."}, "notes": ["The gradients are for atoms at rest. Vzz is the tensor's principal value of largest size. A coupling is the size of eQVzz/h, for the isotope's tabulated quadrupole moment Q (Stone, IAEA, INDC(NDS)-0833, 2021). A site's number counts its element's sites in the structure's order.", "Spin–orbit coupling is left out, which can move the gradients at and beside Pt, Au and Sb. In our tests it moved some heavy elements' by next to nothing, and Bi's in Bi₂Se₃ by over half.", "We haven't compared a gradient at Pt with measurement, so the known error doesn't cover it."], "caution": "Some of these results are doubtful; see the notes after them.", "values": {"sites": {"Ba": {"Vzz_1e21_V_per_m2": 1.55, "asymmetry": 0.25, "isotope": "137Ba", "quadrupole_coupling_size_MHz": 8.86, "highest_NQR_line_MHz": 4.48}, "Pt": {"Vzz_1e21_V_per_m2": -7.57, "asymmetry": 0.03}, "Au": {"Vzz_1e21_V_per_m2": -7.11, "asymmetry": 0.04, "Vzz_axis": "along c", "isotope": "197Au", "quadrupole_coupling_size_MHz": 94.1, "highest_NQR_line_MHz": 47.1}, "Sb1": {"Vzz_1e21_V_per_m2": -1.94, "asymmetry": 0.02, "isotope": "121Sb", "quadrupole_coupling_size_MHz": 25.4, "highest_NQR_line_MHz": 7.63}, "Sb2": {"Vzz_1e21_V_per_m2": -16.6, "asymmetry": 0.03, "isotope": "121Sb", "quadrupole_coupling_size_MHz": 218, "highest_NQR_line_MHz": 65.5}}}, "structure": {"cell": {"a": 4.83, "b": 4.82, "c": 10.712, "beta": 90.67}, "sites": [["Ba", "2e", 0.2448, 0.25, 0.2477], ["Pt", "2e", 0.2518, 0.25, 0.614], ["Au", "2e", 0.7778, 0.25, 0.0001], ["Sb", "2e", 0.2728, 0.25, 0.8622], ["Sb", "2e", 0.7493, 0.25, 0.5001]], "relaxed_in": "r²SCAN+rVV10", "starting_structure": "a calculated one, made by putting other elements into a structure from the Materials Project or the Crystallography Open Database and relaxing it with the learned potential PET-OMat"}, "ground_state": {"method": "r²SCAN+rVV10", "program": "dft", "energy_above_hull_meV_per_atom": 4, "magnetic_order": "none"}, "notes_on_the_results": {"notes": ["By Löwdin's projections in the DFT code, Au's d orbitals hold 9.69 electrons, and dxy + dx²−y² − (dxz + dyz)/2 − dz² is +0.02, with z along the axis of Vzz. These counts move charge from anions to cations, so they compare only between sites with like neighbours, and to about 0.03 electron. A positive imbalance makes Vzz more positive, but uneven p orbitals, which aren't counted, often outweigh it.", "The gradient at Pt is what is left of large parts that cancel.", "The gradient at Au is less sure than the known error says. Those of linear gold(I) were 11 to 38% too small, and those of square-planar gold(III) up to 1.9 mm/s off, most of all where the measured one is near zero.", "At Ba, Pt, Sb1 and Sb2, a coarser mesh of k-points may change the gradient by up to a quarter, or by 0.04 × 10²¹ V/m² where it is small."]}, "run_times": {"this_property": ["r²SCAN+rVV10 single point with electric field gradients (10 atoms, 1,584 k-points): 79 s on 16 vCPUs (Intel Xeon).", "r²SCAN+rVV10 single point with electric field gradients on a coarser k-mesh as a check (10 atoms, 770 k-points): 2.3 min on 4 vCPUs (Intel Xeon).", "r²SCAN+rVV10 single point (10 atoms, 360 k-points): 24 s on 16 vCPUs (AMD EPYC).", "Together these used 37 vCPU-minutes."]}}